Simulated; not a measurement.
{"formula": "CaIn2Ga", "space_group": "P4/mmm", "property": "optical response and colour of a metal", "method": {"name": "r²SCAN", "program": "dft", "known_error": "In our tests on 21 metals, its reflectance near 633 nm missed the measured one by 4 percentage points in the median, but by 19 to 28 in copper, TiN and AuAl₂, and in an earlier test by 38 in VN."}, "notes": ["The spectrum is that of independent particles, without local fields or spin–orbit coupling. The free electrons' damping isn't calculated, but taken as 0.1 eV. The transitions between bands are smeared by 0.1 eV, and their lifetimes, which would smooth peaks and dips, are left out.", "A reflectance is a flat surface's at normal incidence, and the colour is that of its mirror reflection in daylight. They and ε are means over polarisations. The film is free-standing and has that mean ε, and the sunlight is AM1.5G. The sphere is far smaller than the wavelength, and a value for a range is a mean over photon energy.", "The lowest plasmon is taken as the first energy at which ε₁ rises through zero with an ε₂ under 2, or under 5 if that zero is sharp. The strongest peak of energy loss can lie far higher. Over 8 eV ε₁ often grazes zero, so the plasmon can be many eV wide, and another zero could have counted. Its energy hasn't been tested against measurement."], "structure": {"cell": {"a": 4.523, "c": 4.648}, "sites": [["Ca", "1a", 0, 0, 0], ["In", "2e", 0, 0.5, 0.5], ["Ga", "1c", 0.5, 0.5, 0]], "relaxed_in": "r²SCAN", "starting_structure": "a calculated one from the Alexandria database"}, "values": {"unscreened_plasma_energy_of_free_electrons_eV": 7.56, "least_unscreened_plasma_energy_over_polarisations_eV": 7.45, "polarisation_of_plasmon_and_onset": "none, as they are those of the mean ε", "lowest_plasmon_eV": 12.02, "interband_onset_eV": null, "reflectance_percent": {"450 nm": 82, "550 nm": 83, "633 nm": 83, "650 nm": 83}, "permittivity_at_633_nm": {"ε1": -27, "ε2": 16}, "interband_ε2": {"0.5 eV": 58, "0.75 eV": 55, "1 eV": 54, "1.25 eV": 44, "1.5 eV": 31, "2 eV": 15, "3 eV": 4.9, "5 eV": 4.3}, "plasmonic_quality_−ε1/ε2_at_633_nm": 1.7, "colour_CIELAB": {"L*": 93, "a*": 0, "b*": 1, "C*": 1}, "sunlight_absorbed_by_an_opaque_piece_percent": 17, "daylight_through_a_10_nm_film_percent": 21, "width_of_hyperbolic_range_eV": 0.0, "absorption_of_a_small_sphere_in_water_um2_per_um3": {"400 to 700 nm": 9.5, "700 to 1350 nm": 1.9}, "mean_interband_ε2_from_800_to_2500_nm": 48}, "ground_state": {"method": "r²SCAN", "program": "dft", "energy_above_hull_meV_per_atom": 111, "magnetic_order": "none"}, "notes_on_the_results": {"notes": ["The free electrons' plasma energy is 7.56 eV (7.4 across c and 7.8 along c). With the transitions between bands, the lowest plasmon lies at 12.02 eV, where the mean ε₁ rises through zero and ε₂, with the free electrons' part, is 0.13.", "Up to 8 eV, the mean ε₂ of the transitions between bands has a local peak of 5.0 at 5.3 eV. It is already over 1 at 0.3 eV, the lowest energy that is looked at, so no onset is given. A clear window, in which it stays under 1 just above the plasmon, is looked for only where the plasmon lies under 5 eV.", "At 633 nm, depending on the polarisation, it reflects 82% across c and 85% along c, a contrast of 3 points.", "The absorption of a small sphere of it in water has no strong, clear peak between 0.5 and 5 eV, but rises to 117 μm² per μm³ by 5 eV. The sphere's plasmon needs ε₁ near −3.5 and a small ε₂."]}, "run_times": {"this_property": ["r²SCAN single point with independent-particle optics (4 atoms, 588 k-points, 294-point k-mesh for the optics, 59 bands, k·p interpolation between the k-points): 31 s on 4 vCPUs (AMD EPYC)."]}}